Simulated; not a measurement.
{"formula": "Ba6Mo3O14", "space_group": "P3", "property": "effective masses", "method": {"name": "r²SCAN+U without spin–orbit coupling or phonons, as the bare bands' conductivity masses, averaged over each edge's carriers at 300 K", "program": "The DFT code and BoltzTraP2 26.3.1"}, "notes": ["A carrier's mass is the harmonic mean over directions.", "The distance to the next band is the least at one k-point, among the states within 0.1 eV of the edge.", "The moments are held in their order, which a real crystal may have lost at 300 K. Another order, even of nearly the same energy, can halve or double a heavy mass.", "Values are capped at 50 mₑ. A heavier mass is only rough, and the interpolation's noise can make it far too light.", "These masses can depend strongly on the U, and with the same U two codes differed by a quarter in one of our tests. Real carriers in such a crystal may hop as small polarons, which are left out.", "The remaining notes are on the crystal's structure and ground state.", "The gap in r²SCAN+U may be too narrow, but a U on Mo or W can also open a gap in a crystal that is really a metal.", "r²SCAN+U can choose the wrong magnetic order, or give one to a crystal that really has none."], "caution": "Some of these results are doubtful; see the notes after them.", "structure": {"cell": {"a": 9.785, "c": 5.069}, "sites": [["Ba", "3d", 0.0044, 0.4311, 0], ["Ba", "3d", 0.3286, 0.2318, 0.5406], ["Mo", "1a", 0, 0, 0.0935], ["Mo", "1b", "1/3", "2/3", 0.5609], ["Mo", "1c", "2/3", "1/3", 0.2672], ["O", "1a", 0, 0, 0.7437], ["O", "1b", "1/3", "2/3", 0.2118], ["O", "3d", 0.0596, 0.1917, 0.213], ["O", "3d", 0.2009, 0.7246, 0.685], ["O", "3d", 0.4618, 0.2742, 0.0511], ["O", "3d", 0.523, 0.1281, 0.4827]], "relaxed_in": "r²SCAN+U (U = 2.7 eV on Mo)", "starting_structure": "a calculated one from the Alexandria database"}, "values": {"electron_mass_mₑ": 7.1, "electron_masses_by_direction_mₑ": {"in the ab plane": 6.9, "along c": 7.4}, "electron_density_of_states_mass_mₑ": 7.7, "effective_density_of_conduction_states_at_300_K_per_cm3": 5.3e+20, "distance_to_the_next_conduction_band_of_its_spin_eV": 0.0, "hole_mass_mₑ": "over 50", "hole_masses_by_direction_mₑ": {"in the ab plane": "over 50", "along c": "over 50"}, "hole_density_of_states_mass_mₑ": 24, "effective_density_of_valence_states_at_300_K_per_cm3": 3e+21, "distance_to_the_next_valence_band_of_its_spin_eV": 0.0}, "ground_state": {"method": "r²SCAN+U", "program": "dft", "energy_above_hull_meV_per_atom": 94, "magnetic_order": "antiferromagnetic", "kind_of_order_is_decided_in_this_method": false}, "notes_on_the_results": {"notes": ["Holes: 320 mₑ in the ab plane and 160 along c, with a harmonic mean of 240. Their density-of-states mass, with all bands and valleys, is 24.3 mₑ. At the edge's own wavevector, the next band of its spin lies 0.02 eV lower. Among the states within 0.1 eV of the edge, that vertical distance falls to zero.", "The magnetic cell is twice as large as the crystal's primitive cell. That folds the bands, so the next band can be the same one, brought from another wavevector.", "The remaining notes are on the crystal's structure and ground state.", "Started from a learned potential's guess instead, DFT relaxes the crystal into another form, with space group P1 and 18.38 Å³ per atom, which is 5 meV per atom lower."], "on_the_method": {"known_error": "We have no test on magnets or on bands as narrow as its electrons' and holes', whose masses depend strongly on the functional and the U, and whose real carriers often hop as small polarons."}}, "run_times": {"this_property": ["r²SCAN+U single point with band energies, 6 runs (46 atoms, 4×4×4 k-mesh, spin-polarised): from 89 s (bands at 1 k-point) to 15 min (bands at 320 k-points) on 16 vCPUs (AMD EPYC), summing to 38 min.", "BoltzTraP2, band interpolation and Boltzmann transport (46 atoms, 20 bands, 85 irreducible k-points): 5 s on 4 vCPUs (Intel Xeon).", "Together these used 10 vCPU-hours."]}}